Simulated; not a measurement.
{"formula": "YCoRu", "space_group": "Imma", "property": "band gap", "method": {"name": "HSE06, without phonons or spin–orbit coupling", "program": "dft", "known_error": "In our tests HSE06 closed several narrow gaps, of up to 0.3 eV, and an optical one of 0.75 eV. A zero can also be false where the real crystal has a lower symmetry."}, "notes": ["The remaining notes are on the crystal's structure and ground state.", "r²SCAN puts the magnetic metals Cr, Fe and Co too low in energy beside many of their compounds, so one that has been made can seem unstable, most of all where that element is among its competing phases.", "r²SCAN can give a metal moments that are too large, or that the real one lacks, and can choose the wrong order."], "structure": {"cell": {"a": 5.237, "b": 5.36, "c": 7.167}, "sites": [["Y", "4e", 0, 0.25, 0.6209], ["Co", "4a", 0, 0, 0], ["Ru", "4c", 0.25, 0.25, 0.25]], "relaxed_in": "r²SCAN", "starting_structure": "a calculated one from the Alexandria database"}, "values": {"band_gap_eV": 0.0}, "ground_state": {"method": "r²SCAN", "program": "dft", "energy_above_hull_meV_per_atom": 7, "band_gap_eV": 0.0, "magnetic_order": "antiferromagnetic"}, "run_times": {"this_property": ["HSE06 single point with band energies (6 atoms, 180 k-points, bands at 8 k-points, spin-polarised): 68 s on 16 vCPUs (AMD EPYC).", "HSE06 single point (6 atoms, 180 k-points, spin-polarised): 73 s on 16 vCPUs (AMD EPYC).", "Together these used 38 vCPU-minutes."]}}